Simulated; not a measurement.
{"formula": "Al2SbP", "space_group": "P-4m2", "property": "orbital make-up of the electronic states", "method": {"name": "r²SCAN+rVV10, with Löwdin's projections of the states", "program": "our DFT code", "known_error": "In our tests on 61 crystals, our DFT code and VASP agreed within 0.05 eV on a centre and 1 point on a share nine times in ten, but another choice of orbitals often changes a share by 10 to 60% of itself, and typically moves a centre by 0.1 eV, or by 0.3 for an early metal's d and 0.7 for a metal's p."}, "notes": ["Our DFT code projects the states on free atoms' orbitals, made orthogonal by Löwdin's method, and our own script averages over energy, so counts and shares are approximate.", "A shell's centre is the mean energy of the middle 80% of its filled states, over all its element's atoms, and its marks are the means around their 10% and 90% points. Its count includes its share of the bonds, so a formally empty shell has one too.", "Energies are from the valence-band top, and states are counted down to −17 eV. A shell may have gaps between its marks, so its centre is a mean and needn't be a level. Weight in a distant band can pull a mark far out, and the centre too.", "The shares of the highest filled and the lowest empty state are means over any states that are degenerate with them. Those within 0.3 eV can differ, since a flatter band nearby can outweigh that state.", "The rest of the states lies in shells that aren't named, such as most elements' outer s, or in no orbital, as between the atoms.", "These states are calculated without spin–orbit coupling, which would split Sb 5p.", "The remaining notes are on the crystal's structure and ground state.", "Without spin–orbit coupling, a narrow gap in r²SCAN+rVV10 of a compound of Sb, Te, Hg or Tl can be too wide as well as too narrow.", "With spin–orbit coupling a gap in r²SCAN+rVV10 is usually too narrow, so it needn't be nearer the real one than the gap without."], "values": {"filled_shells": {"Al 3p": {"electrons_per_atom": 1.8, "centre_eV": null, "lower_mark_eV": null, "upper_mark_eV": -1.1}, "Sb 5s": {"electrons_per_atom": 1.4, "centre_eV": -9.34, "lower_mark_eV": -10.3, "upper_mark_eV": -5.7}, "Sb 5p": {"electrons_per_atom": 3.7, "centre_eV": -2.43, "lower_mark_eV": -5.4, "upper_mark_eV": -0.6}, "P 3p": {"electrons_per_atom": 3.9, "centre_eV": -3.26, "lower_mark_eV": -5.6, "upper_mark_eV": -1.4}}, "shares_within_0.3_eV_of_the_valence_band_top_percent": {"Sb 5p": 62, "P 3p": 18, "Al 3p": 18, "the rest": 2}, "shares_within_0.3_eV_of_the_conduction_band_bottom_percent": {"Al 3p": 57, "Sb 5s": 14, "P 3p": 2, "Sb 5p": 2, "the rest": 26}, "shares_of_the_highest_filled_state_percent": {"Sb 5p": 64, "P 3p": 21, "Al 3p": 12, "the rest": 3}, "shares_of_the_lowest_empty_state_percent": {"Al 3p": 65, "Sb 5s": 25, "the rest": 10}}, "structure": {"cell": {"a": 4.101, "c": 5.823}, "sites": [["Al", "2g", 0, 0.5, 0.2778], ["Sb", "1a", 0, 0, 0], ["P", "1c", 0.5, 0.5, 0.5]], "relaxed_in": "r²SCAN+rVV10", "starting_structure": "a calculated one from the Alexandria database"}, "ground_state": {"method": "r²SCAN+rVV10", "program": "our DFT code", "energy_above_hull_meV_per_atom": 75, "magnetic_order": "none"}, "notes_on_the_results": {"notes": ["Part of Al 3p lies far down, among the s bands, which pull its lower mark down to −10.5 eV, and can pull its centre too, which comes out at −4.31 eV, so neither is given as a value."]}, "run_times": {"this_property": ["Our DFT code, r²SCAN+rVV10 single point with density of states (4 atoms, 245 k-points, 1,960-point k-mesh for the density of states): 19 s on 4 vCPUs (AMD EPYC)."]}}